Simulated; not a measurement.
{"series": "The Lu adatom on Al3Lu (L12)", "what_changes": "the face", "about": "These values are gathered from the members' own records, and the series may have further members that aren't given here. A pair of members is compared in the methods that have both. The methods disagree on it if two put it in opposite orders, each by more than any stated margin, and it's otherwise too close to tell if one is within that margin. Signs are counted likewise. A percentage is null where the mean size is within the margin. Agreement between methods doesn't show that they're right.", "quantities": [{"quantity": "its migration barrier in the easiest direction, in eV", "methods_and_checks": ["Plane-wave DFT, on the structures of each member's meta-GGA, which began from a learned potential's search. PBEsol and RPBE are single points. A migration barrier is the highest saddle of the lowest route found on which the defect advances without end, over the lowest form that has the same atoms, which needn't lie on that route. The faces are bare and relaxed, and are ideal cuts unless a note says otherwise. A plane's energy here is the mean of an ideal cut's two sides, so a single face of another plane can be lower. This method missed its lab check. The main method differed from 11 measured barriers of a metal's own adatom, on faces of Al, Cu, Ir, Rh and W, by 22% on average (9 too high), and gave no value for 1 more. Our limit for passing is 20%. Vacancies, formation energies and compounds' faces are unchecked."], "members": [{"member": "(100)", "note": "Its cell has 80 sites.", "r²SCAN": 0.11, "PBEsol": 0.1, "RPBE": 0.09}, {"member": "(110)", "note": "Its cell has 84 sites. In r²SCAN the Lu adatom on (110) rests at 0 K as Lu on Al's site and Al adatom, which is 0.08 eV lower, and its barrier counts from there. In r²SCAN the Al adatom on (110) forms for under 0.15 eV, so in equilibrium this face wouldn't stay as it was cut.", "r²SCAN": 1.07, "PBEsol": 0.94, "RPBE": 0.9}, {"member": "(111)", "note": "Its cell has 60 sites. In r²SCAN the Al adatom on (111) forms for under 0.15 eV, so in equilibrium this face wouldn't stay as it was cut.", "r²SCAN": 0.57, "PBEsol": 0.46, "RPBE": 0.51}], "agreement": {"margin": 0.05, "all methods": {"on_each_member's_sign": {"agree": 3, "disagree": 0}, "on_each_pair's_order": {"agree": 3, "disagree": 0}}, "PBEsol against r²SCAN": {"on_each_member's_sign": {"agree": 3, "disagree": 0}, "on_each_pair's_order": {"agree": 3, "disagree": 0}, "mean_difference": -0.0833, "mean_absolute_difference_as_percent_of_the_mean_size": 14.3, "mean_absolute_difference_in_changes_between_members_as_percent_of_their_mean_size": 12.5}, "RPBE against r²SCAN": {"on_each_member's_sign": {"agree": 3, "disagree": 0}, "on_each_pair's_order": {"agree": 3, "disagree": 0}, "mean_difference": -0.0833, "mean_absolute_difference_as_percent_of_the_mean_size": 14.3, "mean_absolute_difference_in_changes_between_members_as_percent_of_their_mean_size": 15.6}}}, {"quantity": "its activation energy in the easiest direction, with its effective formation from the bulk at the exact composition, in eV", "methods_and_checks": ["Plane-wave DFT, on the structures of each member's meta-GGA, which began from a learned potential's search. PBEsol and RPBE are single points. A migration barrier is the highest saddle of the lowest route found on which the defect advances without end, over the lowest form that has the same atoms, which needn't lie on that route. The faces are bare and relaxed, and are ideal cuts unless a note says otherwise. A plane's energy here is the mean of an ideal cut's two sides, so a single face of another plane can be lower. This method missed its lab check. The main method differed from 11 measured barriers of a metal's own adatom, on faces of Al, Cu, Ir, Rh and W, by 22% on average (9 too high), and gave no value for 1 more. Our limit for passing is 20%. Vacancies, formation energies and compounds' faces are unchecked."], "members": [{"member": "(100)", "note": "Its cell has 80 sites.", "r²SCAN": 3.03, "PBEsol": 2.86, "RPBE": 2.62}, {"member": "(110)", "note": "Its cell has 84 sites. In r²SCAN the Lu adatom on (110) rests at 0 K as Lu on Al's site and Al adatom, which is 0.08 eV lower, and its barrier counts from there. In r²SCAN the Al adatom on (110) forms for under 0.15 eV, so in equilibrium this face wouldn't stay as it was cut.", "r²SCAN": 1.9, "PBEsol": 1.79, "RPBE": 1.57}, {"member": "(111)", "note": "Its cell has 60 sites. In r²SCAN the Al adatom on (111) forms for under 0.15 eV, so in equilibrium this face wouldn't stay as it was cut.", "r²SCAN": 1.97, "PBEsol": 1.86, "RPBE": 1.71}], "agreement": {"margin": 0.05, "all methods": {"on_each_member's_sign": {"agree": 3, "disagree": 0}, "on_each_pair's_order": {"agree": 3, "disagree": 0}}, "PBEsol against r²SCAN": {"on_each_member's_sign": {"agree": 3, "disagree": 0}, "on_each_pair's_order": {"agree": 3, "disagree": 0}, "mean_difference": -0.13, "mean_absolute_difference_as_percent_of_the_mean_size": 5.7, "mean_absolute_difference_in_changes_between_members_as_percent_of_their_mean_size": 5.3}, "RPBE against r²SCAN": {"on_each_member's_sign": {"agree": 3, "disagree": 0}, "on_each_pair's_order": {"agree": 3, "disagree": 0}, "mean_difference": -0.333, "mean_absolute_difference_as_percent_of_the_mean_size": 14.5, "mean_absolute_difference_in_changes_between_members_as_percent_of_their_mean_size": 13.3}}}]}